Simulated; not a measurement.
{"material": "amorphous Hf₀.₇Tm₀.₃O₁.₈₅ on InGaAs₂", "family": "amorphous insulators on silicon, germanium and other cubic channels", "design": {"channel": "InGaAs2", "host": "Hf", "guest": "Tm", "share": 0.3, "nitrogen": 0}, "what": "one periodic stack of amorphous Hf₀.₇Tm₀.₃O₁.₈₅ and InGaAs₂(001), with two interfaces", "formula": "Ga24Hf33In24Tm14As40O99", "method": "A stack is periodic, with two abrupt interfaces on InGaAs₂(001), and has no native oxide, interlayer, hydrogen or fixed charge. Both of the channel's faces end in Ga and In. The insulator has just enough extra anions to take the electrons of the faces' cut bonds. The channel is an unstrained, ordered cell of eight atoms, and not a random alloy. The insulator was melted and quenched between the faces by the learned potential PET-MAD, with every mass set to 25 u, under restraints that keep the channel whole, its back bonds free of anions, the anions apart and the film unpolarised. Then r²SCAN relaxed it for up to about eight steps at one k-point, with the channel's inner planes held, and lined up the two sides by the potentials at their atoms. The insulator's edges are medians over 6 cells of the glass alone, which PET-MAD quenched and r²SCAN relaxed. They are from PBE0 with 1/ε∞ of exact exchange, in one snapshot of PET-MAD's zero-point and 300 K vibrations. The channel's edges are HSE06's at r²SCAN's lattice, with the valence edge raised as spin–orbit coupling raises r²SCAN's. The code is our DFT code, but for the channel's lattice and spin–orbit shift and the glass's ε∞, which are VASP's.", "check_against_measurements": {"summary": "This method failed its check, against internal photoemission from one group on 12 channels and photoemission from seven groups on silicon. Between channels, a change in the insulator's conduction edge over the channel's valence edge was 0.68 eV off (root mean square), where 0.5 was allowed and predicting no change gives 0.70. A change of insulator was 0.69 eV off for electrons, against 0.64, and 0.87 for holes, against 0.92. Without silica, both were about twice as far off as predicting no change. Against internal photoemission, the conduction edges of insulators other than silica lay 0.5 eV too low on silicon, on average, and 0.5 eV too high on germanium. Barriers for holes were 0.7 eV too high on average, and Al₂O₃'s and HfO₂'s on silicon 0.9 to 2.3 eV too high. Nine of the alloy channels weren't compared, SiGe among them. The channel's gap, which the barrier for electrons subtracts, is unchecked, as are the density, the permittivity and the bonds.", "properties": {}}, "known_limit": "Where our DFT code holds a lanthanide's 4f shell in the core, it uses pslibrary's PAW files with an added f projector. That projector was set by agreement with VASP, so a repeat in VASP isn't wholly independent.", "caveats": ["The potential feels no long-range field, and it sets where the ions near the interface end up, and so the interface's dipole. Melting eight pairs again in r²SCAN moved their mean barriers by up to 0.7 eV, and the standard errors leave that out.", "A stack has a gap if r²SCAN gives it over 0.3 eV at its one k-point. The others are averaged in, and the mean is unsound if they are the majority.", "The learned potential treated Tm as Lu. DFT has Tm with its 4f shell in the core, so the edges leave out any 4f levels.", "By our own rule, a cell is partly crystallised if its cations' strongest Bragg peak is over half a perfect crystal's. Glassy ones have 0.15 to 0.4 of it, and some lie between.", "The hybrid's gaps of these glasses can miss those of real films by about 2 eV either way. Silica's is 9.9 eV against a measured 8.9 (Afanas'ev and Stesmans, 2000)."], "against_photoemission": "This very pair wasn't compared. In the check's HfO₂ on InGaAs₂, the insulator's conduction edge over the channel's valence edge is within 0.1 eV of one group's measured value, and the barrier for holes is 0.55 eV above what follows from that group's gap of the insulator. This design may miss by another amount.", "this_stack": {"electron_barrier_ev": 3.043, "hole_barrier_ev": 2.53, "r2scan_gap_at_one_k_point_ev": 1.307}, "mean_of_all_stacks": {"electron_barrier_ev": 3.047, "hole_barrier_ev": 2.526, "percent_with_a_gap": 100.0}, "partly_crystallised": false, "strongest_bragg_peak_of_the_cations": 0.239, "mean_atom_of_the_channel_faces": {"bonds_to_insulator_anions": 2.25, "bonds_to_insulator_cations": 0.062, "bonds_along_the_face": 0.0, "share_with_under_four_bonds": 0.062}, "largest_force_left_ev_angstrom": 0.477, "quench_ps": 13.8, "structure_from_learned_potential": {"lattice_angstrom": [[11.782, 0.0, 0.0], [0.0, 11.782, 0.0], [0.0, 0.0, 30.907]], "sites_fractional": [["Ga", 0.9596, 0.9892, 0.4951], ["In", 0.2514, 0.2553, 0.4612], ["Ga", 0.9862, 0.5023, 0.4786], ["In", 0.2102, 0.7077, 0.4672], ["Ga", 0.4759, 0.9798, 0.4675], ["In", 0.7494, 0.2754, 0.4977], ["Ga", 0.4779, 0.4743, 0.4665], ["In", 0.767, 0.7655, 0.4819], ["As", 0.0971, 0.3767, 0.4271], ["As", 0.3851, 0.1185, 0.4225], ["As", 0.0969, 0.8787, 0.4362], ["As", 0.381, 0.6233, 0.4249], ["As", 0.6257, 0.3675, 0.4301], ["As", 0.8727, 0.132, 0.4426], ["As", 0.6172, 0.8669, 0.4307], ["As", 0.8782, 0.6294, 0.4297], ["Ga", 0.9906, 0.2426, 0.3834], ["In", 0.237, 0.9872, 0.3818], ["Ga", 0.9971, 0.7522, 0.3824], ["In", 0.2436, 0.4943, 0.3798], ["Ga", 0.5081, 0.2524, 0.3802], ["In", 0.753, 0.0063, 0.3851], ["Ga", 0.4983, 0.7481, 0.3799], ["In", 0.7476, 0.4995, 0.3816], ["As", 0.1151, 0.125, 0.3335], ["As", 0.385, 0.375, 0.3335], ["As", 0.1151, 0.625, 0.3335], ["As", 0.385, 0.875, 0.3335], ["As", 0.6151, 0.125, 0.3335], ["As", 0.885, 0.375, 0.3335], ["As", 0.6151, 0.625, 0.3335], ["As", 0.885, 0.875, 0.3335], ["Ga", 0.0, 0.0, 0.2859], ["In", 0.25, 0.25, 0.2859], ["Ga", 0.0, 0.5, 0.2859], ["In", 0.25, 0.75, 0.2859], ["Ga", 0.5, 0.0, 0.2859], ["In", 0.75, 0.25, 0.2859], ["Ga", 0.5, 0.5, 0.2859], ["In", 0.75, 0.75, 0.2859], ["As", 0.1151, 0.375, 0.2382], ["As", 0.385, 0.125, 0.2382], ["As", 0.1151, 0.875, 0.2382], ["As", 0.385, 0.625, 0.2382], ["As", 0.6151, 0.375, 0.2382], ["As", 0.885, 0.125, 0.2382], ["As", 0.6151, 0.875, 0.2382], ["As", 0.885, 0.625, 0.2382], ["Ga", 0.0, 0.25, 0.1906], ["In", 0.25, 0.0, 0.1906], ["Ga", 0.0, 0.75, 0.1906], ["In", 0.25, 0.5, 0.1906], ["Ga", 0.5, 0.25, 0.1906], ["In", 0.75, 0.0, 0.1906], ["Ga", 0.5, 0.75, 0.1906], ["In", 0.75, 0.5, 0.1906], ["As", 0.1151, 0.125, 0.1429], ["As", 0.385, 0.375, 0.1429], ["As", 0.1151, 0.625, 0.1429], ["As", 0.385, 0.875, 0.1429], ["As", 0.6151, 0.125, 0.1429], ["As", 0.885, 0.375, 0.1429], ["As", 0.6151, 0.625, 0.1429], ["As", 0.885, 0.875, 0.1429], ["Ga", 0.9999, 0.9992, 0.093], ["In", 0.2481, 0.2456, 0.0939], ["Ga", 0.0043, 0.5009, 0.0909], ["In", 0.2471, 0.7503, 0.0942], ["Ga", 0.5045, 0.9984, 0.0965], ["In", 0.7591, 0.2412, 0.0959], ["Ga", 0.5026, 0.5022, 0.099], ["In", 0.7561, 0.7486, 0.0899], ["As", 0.1071, 0.3584, 0.0408], ["As", 0.3947, 0.1217, 0.0504], ["As", 0.1226, 0.8823, 0.0435], ["As", 0.3925, 0.6221, 0.0502], ["As", 0.6335, 0.3893, 0.055], ["As", 0.8712, 0.1102, 0.0422], ["As", 0.6147, 0.8841, 0.041], ["As", 0.9, 0.6327, 0.0383], ["Ga", 0.9653, 0.2398, 0.9915], ["In", 0.2949, 0.9686, 0.9982], ["Ga", 0.9997, 0.7853, 0.9887], ["In", 0.2859, 0.4603, 0.0099], ["Ga", 0.5106, 0.2733, 0.0138], ["In", 0.6939, 0.0424, 0.9845], ["Ga", 0.5213, 0.7298, 0.0002], ["In", 0.7683, 0.4887, 0.9979], ["O", 0.1735, 0.606, 0.6319], ["Hf", 0.7252, 0.9737, 0.6626], ["O", 0.4351, 0.8952, 0.6232], ["Hf", 0.5363, 0.41, 0.831], ["O", 0.8817, 0.1645, 0.6596], ["O", 0.3102, 0.0226, 0.8015], ["Hf", 0.4389, 0.8951, 0.904], ["Hf", 0.3722, 0.8317, 0.5646], ["O", 0.2089, 0.6543, 0.7168], ["O", 0.5976, 0.245, 0.5287], ["O", 0.2857, 0.8163, 0.8695], ["O", 0.2648, 0.5793, 0.8736], ["O", 0.4518, 0.2965, 0.7008], ["O", 0.0955, 0.5986, 0.5018], ["O", 0.7582, 0.481, 0.5925], ["O", 0.7297, 0.7059, 0.8947], ["O", 0.9083, 0.4233, 0.6503], ["O", 0.4327, 0.0357, 0.7161], ["O", 0.3497, 0.3751, 0.8399], ["Hf", 0.7892, 0.327, 0.7975], ["O", 0.3138, 0.4588, 0.7516], ["O", 0.8507, 0.3321, 0.972], ["O", 0.5033, 0.516, 0.8862], ["O", 0.253, 0.0267, 0.5943], ["Tm", 0.2123, 0.478, 0.8089], ["O", 0.2239, 0.7981, 0.6005], ["O", 0.3404, 0.0484, 0.8838], ["O", 0.8586, 0.8848, 0.5183], ["O", 0.3063, 0.8369, 0.9527], ["O", 0.7345, 0.6942, 0.5426], ["Tm", 0.3963, 0.6727, 0.8388], ["O", 0.0237, 0.2634, 0.5919], ["Hf", 0.0519, 0.1757, 0.6836], ["Hf", 0.2567, 0.0264, 0.7374], ["O", 0.5998, 0.8751, 0.6917], ["O", 0.0913, 0.0868, 0.7366], ["Tm", 0.8923, 0.6122, 0.793], ["O", 0.0676, 0.611, 0.813], ["O", 0.3222, 0.4442, 0.6654], ["O", 0.7963, 0.4198, 0.7207], ["O", 0.95, 0.7888, 0.7713], ["O", 0.8462, 0.6704, 0.6372], ["O", 0.934, 0.2452, 0.7307], ["Hf", 0.3641, 0.1829, 0.8285], ["O", 0.2799, 0.5605, 0.9549], ["O", 0.4911, 0.719, 0.5803], ["O", 0.096, 0.9875, 0.8965], ["Tm", 0.6174, 0.2278, 0.5949], ["Hf", 0.3647, 0.0454, 0.6452], ["O", 0.9234, 0.4276, 0.7955], ["Hf", 0.9219, 0.9975, 0.9121], ["O", 0.3592, 0.3817, 0.4834], ["O", 0.5166, 0.074, 0.7951], ["O", 0.0628, 0.8094, 0.6691], ["O", 0.8435, 0.9222, 0.8625], ["Hf", 0.1799, 0.4346, 0.6231], ["O", 0.6619, 0.3514, 0.6579], ["Hf", 0.5221, 0.1799, 0.7398], ["O", 0.7249, 0.7091, 0.8042], ["Hf", 0.7675, 0.5215, 0.6607], ["Hf", 0.1414, 0.6459, 0.5667], ["O", 0.6882, 0.2418, 0.7557], ["O", 0.7479, 0.6395, 0.7162], ["Hf", 0.8348, 0.7806, 0.5859], ["O", 0.4998, 0.2809, 0.7946], ["O", 0.4963, 0.7363, 0.761], ["Tm", 0.545, 0.9119, 0.7554], ["O", 0.277, 0.6524, 0.7902], ["O", 0.4213, 0.9297, 0.517], ["Hf", 0.3717, 0.3753, 0.5503], ["O", 0.6957, 0.3037, 0.8543], ["O", 0.4991, 0.2057, 0.8774], ["O", 0.4661, 0.0049, 0.9544], ["O", 0.3982, 0.7031, 0.6771], ["O", 0.9843, 0.6074, 0.7317], ["Hf", 0.7698, 0.2578, 0.697], ["O", 0.89, 0.4168, 0.5127], ["Hf", 0.1171, 0.7171, 0.7667], ["Hf", 0.9075, 0.3986, 0.5811], ["O", 0.6973, 0.462, 0.9347], ["O", 0.5903, 0.2002, 0.9666], ["O", 0.7262, 0.0817, 0.6097], ["Hf", 0.6183, 0.6119, 0.9226], ["Tm", 0.7235, 0.2844, 0.9251], ["O", 0.06, 0.0796, 0.6303], ["Hf", 0.187, 0.9555, 0.8368], ["O", 0.2594, 0.112, 0.9623], ["O", 0.2445, 0.1499, 0.6827], ["Tm", 0.6099, 0.5718, 0.5687], ["O", 0.1786, 0.1684, 0.8427], ["Hf", 0.1654, 0.1437, 0.9107], ["O", 0.1197, 0.3402, 0.6792], ["Hf", 0.8948, 0.1146, 0.5968], ["Tm", 0.646, 0.1023, 0.8406], ["Tm", 0.9859, 0.4248, 0.7238], ["O", 0.2863, 0.2669, 0.9082], ["O", 0.8158, 0.2476, 0.5653], ["O", 0.2501, 0.2246, 0.5259], ["O", 0.6362, 0.6266, 0.9873], ["Tm", 0.8801, 0.9527, 0.784], ["O", 0.8356, 0.9286, 0.7099], ["O", 0.0351, 0.0083, 0.8139], ["Hf", 0.2283, 0.7528, 0.665], ["O", 0.5192, 0.7917, 0.8555], ["Hf", 0.691, 0.8298, 0.8528], ["O", 0.3215, 0.198, 0.7611], ["O", 0.4827, 0.5492, 0.7994], ["O", 0.6905, 0.8351, 0.6199], ["O", 0.8887, 0.9343, 0.6132], ["Hf", 0.3766, 0.6132, 0.7358], ["O", 0.0083, 0.755, 0.5736], ["O", 0.6829, 0.4738, 0.7999], ["O", 0.4073, 0.3389, 0.9741], ["O", 0.6952, 0.9437, 0.7977], ["O", 0.9133, 0.8947, 0.9602], ["O", 0.4948, 0.3913, 0.5979], ["O", 0.4747, 0.1425, 0.6202], ["Hf", 0.1641, 0.1664, 0.5756], ["O", 0.0777, 0.7183, 0.9442], ["O", 0.2629, 0.9173, 0.6865], ["O", 0.501, 0.7453, 0.9391], ["O", 0.0221, 0.0533, 0.5465], ["O", 0.6548, 0.1138, 0.6957], ["Tm", 0.0396, 0.1885, 0.7933], ["O", 0.1842, 0.8718, 0.7768], ["O", 0.2692, 0.7265, 0.5294], ["O", 0.0504, 0.4935, 0.58], ["Hf", 0.2744, 0.3224, 0.7173], ["Hf", 0.2295, 0.7033, 0.9237], ["O", 0.7834, 0.1, 0.9279], ["O", 0.5999, 0.9681, 0.8828], ["Hf", 0.4963, 0.4313, 0.6621], ["Hf", 0.5403, 0.7645, 0.6439], ["O", 0.8597, 0.1724, 0.8135], ["Tm", 0.9026, 0.7563, 0.698], ["O", 0.014, 0.1695, 0.9389], ["O", 0.5003, 0.4985, 0.5241], ["Hf", 0.4197, 0.1639, 0.9342], ["O", 0.2706, 0.4964, 0.568], ["O", 0.1333, 0.3445, 0.7655], ["O", 0.5983, 0.5869, 0.6399], ["Tm", 0.0752, 0.9078, 0.6091], ["Hf", 0.6291, 0.6117, 0.7627], ["O", 0.2616, 0.2923, 0.6014], ["Tm", 0.3449, 0.4387, 0.9081], ["O", 0.5256, 0.5302, 0.7163]]}, "structure_after_r2scan": {"lattice_angstrom": [[11.782, 0.0, 0.0], [0.0, 11.782, 0.0], [0.0, 0.0, 30.907]], "sites_fractional": [["Ga", 0.9656, 0.9897, 0.498], ["In", 0.2548, 0.2554, 0.4638], ["Ga", 0.9939, 0.5024, 0.4812], ["In", 0.2139, 0.7101, 0.4692], ["Ga", 0.4805, 0.98, 0.469], ["In", 0.7679, 0.2822, 0.5005], ["Ga", 0.4815, 0.4704, 0.4671], ["In", 0.7715, 0.767, 0.4847], ["As", 0.1026, 0.3785, 0.4283], ["As", 0.3896, 0.1205, 0.4237], ["As", 0.0984, 0.8782, 0.4368], ["As", 0.3824, 0.6215, 0.4266], ["As", 0.6287, 0.3623, 0.4312], ["As", 0.8791, 0.1327, 0.4442], ["As", 0.6197, 0.864, 0.4317], ["As", 0.8811, 0.6286, 0.432], ["Ga", 0.9937, 0.2447, 0.3842], ["In", 0.2399, 0.9898, 0.3831], ["Ga", 0.9977, 0.7516, 0.3833], ["In", 0.2454, 0.4962, 0.3801], ["Ga", 0.5094, 0.253, 0.3803], ["In", 0.7541, 0.0068, 0.3864], ["Ga", 0.4985, 0.7472, 0.3804], ["In", 0.7478, 0.4996, 0.3829], ["As", 0.1151, 0.125, 0.3335], ["As", 0.385, 0.375, 0.3335], ["As", 0.1151, 0.625, 0.3335], ["As", 0.385, 0.875, 0.3335], ["As", 0.6151, 0.125, 0.3335], ["As", 0.885, 0.375, 0.3335], ["As", 0.6151, 0.625, 0.3335], ["As", 0.885, 0.875, 0.3335], ["Ga", 0.0, 0.0, 0.2859], ["In", 0.25, 0.25, 0.2859], ["Ga", 0.0, 0.5, 0.2859], ["In", 0.25, 0.75, 0.2859], ["Ga", 0.5, 0.0, 0.2859], ["In", 0.75, 0.25, 0.2859], ["Ga", 0.5, 0.5, 0.2859], ["In", 0.75, 0.75, 0.2859], ["As", 0.1151, 0.375, 0.2382], ["As", 0.385, 0.125, 0.2382], ["As", 0.1151, 0.875, 0.2382], ["As", 0.385, 0.625, 0.2382], ["As", 0.6151, 0.375, 0.2382], ["As", 0.885, 0.125, 0.2382], ["As", 0.6151, 0.875, 0.2382], ["As", 0.885, 0.625, 0.2382], ["Ga", 0.0, 0.25, 0.1906], ["In", 0.25, 0.0, 0.1906], ["Ga", 0.0, 0.75, 0.1906], ["In", 0.25, 0.5, 0.1906], ["Ga", 0.5, 0.25, 0.1906], ["In", 0.75, 0.0, 0.1906], ["Ga", 0.5, 0.75, 0.1906], ["In", 0.75, 0.5, 0.1906], ["As", 0.1151, 0.125, 0.1429], ["As", 0.385, 0.375, 0.1429], ["As", 0.1151, 0.625, 0.1429], ["As", 0.385, 0.875, 0.1429], ["As", 0.6151, 0.125, 0.1429], ["As", 0.885, 0.375, 0.1429], ["As", 0.6151, 0.625, 0.1429], ["As", 0.885, 0.875, 0.1429], ["Ga", 0.9956, 0.0051, 0.0925], ["In", 0.2436, 0.2499, 0.0944], ["Ga", 0.0027, 0.502, 0.0912], ["In", 0.2445, 0.7527, 0.0944], ["Ga", 0.5054, 0.9988, 0.095], ["In", 0.7613, 0.2373, 0.0948], ["Ga", 0.5014, 0.5038, 0.0986], ["In", 0.7528, 0.7527, 0.0886], ["As", 0.102, 0.3595, 0.0409], ["As", 0.3918, 0.1269, 0.0515], ["As", 0.1188, 0.8855, 0.0445], ["As", 0.3892, 0.6249, 0.051], ["As", 0.6334, 0.3899, 0.056], ["As", 0.8616, 0.0972, 0.0414], ["As", 0.617, 0.8917, 0.0373], ["As", 0.9008, 0.6376, 0.0386], ["Ga", 0.9531, 0.2357, 0.9946], ["In", 0.2913, 0.9746, 0.001], ["Ga", 0.9988, 0.7914, 0.9882], ["In", 0.28, 0.4649, 0.0112], ["Ga", 0.5089, 0.2757, 0.0151], ["In", 0.6513, 0.0275, 0.9634], ["Ga", 0.5137, 0.7358, 0.0005], ["In", 0.7674, 0.492, 0.0001], ["O", 0.178, 0.5985, 0.6354], ["Hf", 0.7261, 0.9706, 0.6682], ["O", 0.4477, 0.8971, 0.6254], ["Hf", 0.5376, 0.407, 0.8364], ["O", 0.8893, 0.1638, 0.6611], ["O", 0.3245, 0.0173, 0.8019], ["Hf", 0.4376, 0.9075, 0.905], ["Hf", 0.3834, 0.8305, 0.5672], ["O", 0.2174, 0.6544, 0.7211], ["O", 0.6199, 0.2618, 0.5339], ["O", 0.2905, 0.8305, 0.8717], ["O", 0.2705, 0.5909, 0.876], ["O", 0.4632, 0.2993, 0.7045], ["O", 0.1028, 0.5992, 0.5044], ["O", 0.7725, 0.4817, 0.5966], ["O", 0.7291, 0.7158, 0.8988], ["O", 0.9118, 0.4147, 0.6562], ["O", 0.4424, 0.0399, 0.7204], ["O", 0.3461, 0.3813, 0.8416], ["Hf", 0.7915, 0.3369, 0.7985], ["O", 0.3207, 0.4626, 0.7524], ["O", 0.8442, 0.333, 0.9748], ["O", 0.5034, 0.5329, 0.8875], ["O", 0.263, 0.0246, 0.5967], ["Tm", 0.2187, 0.4821, 0.8106], ["O", 0.2355, 0.7932, 0.6037], ["O", 0.3691, 0.0699, 0.8831], ["O", 0.8633, 0.8859, 0.5203], ["O", 0.3107, 0.8467, 0.9547], ["O", 0.7449, 0.6947, 0.546], ["Tm", 0.4089, 0.6804, 0.8422], ["O", 0.0599, 0.283, 0.6034], ["Hf", 0.0615, 0.1828, 0.682], ["Hf", 0.2635, 0.026, 0.738], ["O", 0.6012, 0.8774, 0.6979], ["O", 0.1034, 0.0963, 0.7358], ["Tm", 0.8983, 0.6123, 0.7961], ["O", 0.0732, 0.6167, 0.8166], ["O", 0.3327, 0.4306, 0.663], ["O", 0.8048, 0.4206, 0.7271], ["O", 0.9555, 0.788, 0.7743], ["O", 0.8584, 0.666, 0.6414], ["O", 0.9445, 0.2468, 0.7316], ["Hf", 0.3788, 0.1836, 0.8268], ["O", 0.2819, 0.5692, 0.9573], ["O", 0.4998, 0.7168, 0.5845], ["O", 0.0927, 0.9939, 0.8955], ["Tm", 0.6305, 0.2306, 0.5996], ["Hf", 0.3747, 0.0465, 0.6471], ["O", 0.9336, 0.4265, 0.7988], ["Hf", 0.9232, 0.0079, 0.9135], ["O", 0.3695, 0.3705, 0.4905], ["O", 0.5311, 0.0932, 0.8038], ["O", 0.0733, 0.8075, 0.6724], ["O", 0.8382, 0.9402, 0.8622], ["Hf", 0.1866, 0.4236, 0.6211], ["O", 0.6709, 0.3531, 0.6616], ["Hf", 0.5347, 0.1836, 0.7427], ["O", 0.7318, 0.7122, 0.8088], ["Hf", 0.7746, 0.5226, 0.6654], ["Hf", 0.1521, 0.6458, 0.5697], ["O", 0.6968, 0.2454, 0.7572], ["O", 0.7603, 0.6384, 0.722], ["Hf", 0.8452, 0.7758, 0.5902], ["O", 0.5004, 0.2959, 0.7934], ["O", 0.5048, 0.7368, 0.7652], ["Tm", 0.5391, 0.9173, 0.7649], ["O", 0.286, 0.659, 0.794], ["O", 0.4355, 0.9277, 0.5195], ["Hf", 0.3949, 0.4008, 0.5544], ["O", 0.696, 0.2995, 0.8549], ["O", 0.4876, 0.2667, 0.8853], ["O", 0.4656, 0.0182, 0.9562], ["O", 0.4057, 0.6999, 0.6802], ["O", 0.9954, 0.609, 0.7348], ["Hf", 0.7821, 0.2602, 0.6993], ["O", 0.8997, 0.4145, 0.5163], ["Hf", 0.1248, 0.7196, 0.77], ["Hf", 0.9194, 0.3968, 0.5864], ["O", 0.7015, 0.4715, 0.9357], ["O", 0.5826, 0.2066, 0.966], ["O", 0.7293, 0.0733, 0.6122], ["Hf", 0.6186, 0.6176, 0.9256], ["Tm", 0.7149, 0.2925, 0.927], ["O", 0.0649, 0.0789, 0.6309], ["Hf", 0.188, 0.9657, 0.8363], ["O", 0.2553, 0.1071, 0.9593], ["O", 0.2557, 0.1541, 0.6814], ["Tm", 0.6218, 0.5712, 0.5726], ["O", 0.1871, 0.1572, 0.8434], ["Hf", 0.1565, 0.1536, 0.9118], ["O", 0.1319, 0.3465, 0.6823], ["Hf", 0.8963, 0.0993, 0.6005], ["Tm", 0.6968, 0.1001, 0.8452], ["Tm", 0.9985, 0.4269, 0.7266], ["O", 0.2621, 0.2845, 0.9145], ["O", 0.8392, 0.2436, 0.5708], ["O", 0.2062, 0.1735, 0.5169], ["O", 0.6265, 0.6291, 0.9899], ["Tm", 0.8836, 0.9493, 0.7841], ["O", 0.8416, 0.9266, 0.713], ["O", 0.0363, 0.0139, 0.812], ["Hf", 0.2353, 0.744, 0.6675], ["O", 0.5195, 0.8267, 0.8493], ["Hf", 0.6944, 0.8332, 0.8558], ["O", 0.3261, 0.1974, 0.7627], ["O", 0.4886, 0.5515, 0.8027], ["O", 0.7002, 0.8291, 0.6262], ["O", 0.8974, 0.9258, 0.6182], ["Hf", 0.3859, 0.6166, 0.7404], ["O", 0.0168, 0.755, 0.577], ["O", 0.6904, 0.479, 0.8062], ["O", 0.4023, 0.3448, 0.9768], ["O", 0.6986, 0.9485, 0.7996], ["O", 0.9126, 0.9005, 0.9594], ["O", 0.5179, 0.4078, 0.6004], ["O", 0.4835, 0.149, 0.623], ["Hf", 0.1711, 0.1614, 0.5759], ["O", 0.0807, 0.725, 0.9448], ["O", 0.2734, 0.9165, 0.6877], ["O", 0.4984, 0.752, 0.9364], ["O", 0.0195, 0.0483, 0.5514], ["O", 0.6655, 0.1173, 0.6976], ["Tm", 0.0424, 0.1926, 0.7928], ["O", 0.1859, 0.8783, 0.777], ["O", 0.2755, 0.7328, 0.5307], ["O", 0.0575, 0.4957, 0.581], ["Hf", 0.2844, 0.3238, 0.7193], ["Hf", 0.2337, 0.711, 0.9255], ["O", 0.778, 0.1141, 0.9191], ["O", 0.6161, 0.9678, 0.8962], ["Hf", 0.5056, 0.434, 0.6664], ["Hf", 0.5472, 0.7656, 0.6482], ["O", 0.8592, 0.1746, 0.8156], ["Tm", 0.9126, 0.755, 0.7009], ["O", 0.0044, 0.1679, 0.9407], ["O", 0.5119, 0.513, 0.5231], ["Hf", 0.4106, 0.183, 0.9353], ["O", 0.2831, 0.5117, 0.5712], ["O", 0.1413, 0.3471, 0.7681], ["O", 0.6121, 0.5903, 0.6446], ["Tm", 0.0875, 0.9056, 0.6122], ["Hf", 0.6357, 0.6129, 0.7674], ["O", 0.2807, 0.2961, 0.5884], ["Tm", 0.3465, 0.4452, 0.9095], ["O", 0.5348, 0.5322, 0.7198]]}, "definitions": "The barrier for holes is the channel's valence edge less the insulator's, and that for electrons is the insulator's conduction edge less the channel's. By our own rule, the glass's valence edge passes over one filled level for every 20 anions, which in oxides usually puts it 0.2 to 0.7 eV under the highest, and with nitrogen can put it further. Its conduction edge passes over up to as many empty levels that are spread over fewer than ten atoms.", "run_times": ["r²SCAN and HSE06 on the channel's crystal in our DFT code (8 atoms): 279 s on 16 vCPUs (AMD EPYC).", "melt, quench and vibrations of the glass with PET-MAD, 6 runs (97 atoms): 1,733 to 1,949 s each on 4 vCPUs (AMD EPYC).", "r²SCAN relaxation of the glass in our DFT code, 6 runs (97 atoms): 218 to 363 s each on 16 vCPUs (Intel Xeon).", "levels of the glass in our DFT code, once with HSE06 and twice with dielectric-dependent PBE0, 6 runs (97 atoms): 447 to 944 s each on 16 vCPUs (AMD EPYC, Intel Xeon).", "melt and quench of the insulator on the channel with PET-MAD, 10 runs (234 atoms): 416 to 1,401 s each on 16 vCPUs (AMD EPYC, Intel Xeon).", "r²SCAN relaxation of the stack in our DFT code, 10 runs (234 atoms): 412 to 1,398 s each on 16 vCPUs (Intel Xeon)."]}